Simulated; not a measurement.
{"formula": "BiAsO3", "space_group": "P2_1/c", "property": "refractive index and optical absorption", "method": {"name": "r²SCAN+rVV10 by independent particles, moved to HSE06's gap, without excitons, local fields, phonons or spin–orbit coupling", "program": "dft", "known_error": "In our tests on 54 crystals with direct gaps over 1.2 eV, it missed the refractive index measured below the gap by 3% on average, while Abbe numbers were about a quarter too high, and absorption near the edge was often only half the measured."}, "notes": ["Local fields would lower the index and the absorption most for light polarised perpendicular to its layers. In our tests on four layered semiconductors, that index less the one within the layers was 0.2 to 0.6 too high, so a large birefringence may be half the real one, and a small one many times too small or of the wrong sign. If p, d or f levels of Bi form a band edge, spin–orbit coupling mixes them, which can brighten a weak or forbidden transition, though not one that parity forbids, and can shrink the spread between polarisations.", "The onsets share the error of HSE06's gap. In our tests on 56 compounds of Tl, Pb or Bi, HSE06 without spin–orbit coupling missed the measured gap by 0.5 eV on average, and was usually too wide.", "Coordinates of k are in the reciprocal axes of the conventional cell.", "The remaining notes are on the crystal's structure and ground state.", "Without spin–orbit coupling, a wide gap in r²SCAN+rVV10 of an oxide of Bi is typically within about 10% of the measured edge of absorption.", "With spin–orbit coupling a gap in r²SCAN+rVV10 is usually too narrow, so it needn't be nearer the real one than the gap without."], "caution": "Some of these results are doubtful; see the notes after them.", "structure": {"cell": {"a": 4.479, "b": 12.333, "c": 6.717, "beta": 126.4}, "sites": [["Bi", "4e", 0.195, 0.1465, 0.1725], ["As", "4e", 0.2698, 0.0793, 0.727], ["O", "4e", 0.0474, 0.5736, 0.6963], ["O", "4e", 0.0908, 0.1907, 0.5185], ["O", "4e", 0.3999, 0.6504, 0.494]], "relaxed_in": "r²SCAN+rVV10", "starting_structure": "a calculated one from the Alexandria database"}, "values": {"refractive_index_at_long_wavelengths": 2.23, "electronic_permittivity": 4.99, "refractive_index_at_589_nm": 2.32, "refractive_index_at_589_nm_by_polarisation": {"at 51° from c": 2.29, "at 14° from a": 2.32, "along b": 2.33}, "birefringence_at_long_wavelengths": 0.027, "birefringence_at_589_nm": 0.038, "abbe_number": 21, "onset_of_direct_absorption_at_1_per_μm_eV": 4.08, "onset_above_band_gap_eV": 0.49, "onset_of_direct_absorption_at_10_per_μm_eV": 4.37, "direct_absorption_at_589_nm_per_μm": 0, "efficiency_of_an_ideal_solar_cell_0.5_μm_thick_by_direct_absorption_percent": 0.0}, "ground_state": {"method": "r²SCAN+rVV10", "program": "dft", "energy_above_hull_meV_per_atom": 0, "magnetic_order": "none"}, "notes_on_the_results": {"notes": ["Every transition is moved up by 0.66 eV, which makes the least direct gap 4.07 eV, as in HSE06. The band gap in HSE06 is 3.59 eV, and without phonons nothing is absorbed between the two.", "The transition across r²SCAN+rVV10's least direct gap, at a point near k = (0.4, 0.02, −0.33), is weak: its Kane energy 2|p|²/m is 0.11 eV, as a mean over polarisations. The first transition at that point whose mean Kane energy is 1 eV or more lies 0.06 eV higher.", "Some polarisation reaches 1 per μm at 4.07 eV, and at 4.20 eV all of them do, a spread of 0.13 eV. The first polarisation lies along b and the last at 10° from c, 90° apart.", "Up to 11 eV, the mean ε₂, smoothed, has a peak of 7.2 at 6.6 eV.", "Spin–orbit coupling, which is left out, narrows the least direct gap by 0.50 eV, and may move the onsets by as much."]}, "run_times": {"this_property": ["HSE06 single point with band energies, 2 runs (20 atoms, 30 k-points): 33 s (bands at 1 k-point) and 41 s (bands at 6 k-points) on 16 vCPUs (AMD EPYC).", "r²SCAN+rVV10 single point with independent-particle optics (20 atoms, 60 k-points, 63 empty bands): 9.7 min on 4 vCPUs (AMD EPYC).", "r²SCAN+rVV10 single point with independent-particle optics (20 atoms, 60 k-points, 1 k-point for the optics, 33 empty bands): 29 s on 16 vCPUs (AMD EPYC).", "Together these used 66 vCPU-minutes."]}}